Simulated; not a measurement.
{"formula": "RhPd5", "space_group": "Cmmm", "property": "relaxed structure and formation energy", "method": {"name": "r²SCAN", "program": "dft", "known_error": "On alloys and other crystals with few anions or none in our tests, it missed measured formation enthalpies by 0.05 eV per atom and volumes by 1.5% on average. Its competing phases and elements may have used any of our builds. Put on one zero, their energies agreed within 0.13 meV per atom in nine of ten, but about one magnetic run in fifty ended in another state."}, "notes": ["A learned potential took the relaxation's first steps, and DFT finished it. No distortion of lower symmetry was looked for, except any that an order of spins or orbitals brings, so the crystal may be unstable against one.", "The hull is built from a list of measured and predicted phases of these elements, in the same method. Most of those were relaxed by a learned potential and then loosely by DFT, which in a few left the potential's cell as it was.", "In our tests the cohesive energies of 22 transition metals missed by 0.4 eV per atom on average, and a compound carries its elements' errors in proportion.", "The states at the Fermi level are averaged over about 0.1 eV.", "A label such as Pd1 counts that element's sites, in the structure's order.", "The formation energy is relative to fcc Rh and fcc Pd (ferromagnetic in r²SCAN, unlike the real metal; the moments lower that metal by about 10 meV per Pd atom).", "The calculation leaves out spin–orbit coupling, which is strong on Rh, and can change or remove the moments, and with them the order and any gap.", "r²SCAN can give a metal moments that are too large, or that the real one lacks, and can choose the wrong order."], "values": {"formation_energy_eV_per_atom": 0.041, "energy_above_hull_meV_per_atom": 41, "cohesive_energy_eV_per_atom": 4.28, "band_gap_eV": 0.0, "states_at_fermi_level_per_eV_per_atom": 1.15, "unenhanced_sommerfeld_coefficient_mJ_per_K2_per_mol_of_atoms": 2.7, "density_g_per_cm3": 11.83, "volume_Å3_per_atom": 14.85, "magnetic_order": "ferromagnetic", "kind_of_order_is_decided_in_this_method": true, "net_moment_μB_per_formula_unit": 3.42, "dimensions_of_bonding": 3, "is_polar": false, "nearest_neighbours_Å": {"Pd–Pd": 2.74, "Rh–Pd": 2.74}, "neighbours": {"Rh": "12 Pd (4 at 2.74, 4 at 2.75 and 4 at 2.76 Å) [cuboctahedron]", "Pd1": "8 Pd (4 at 2.74 and 4 at 2.75 Å) and 4 Rh at 2.76 Å [cuboctahedron]", "Pd2": "2 Rh at 2.74 Å and 10 Pd at 2.74 to 2.80 Å [cuboctahedron]", "Pd3": "10 Pd at 2.75 to 2.79 Å and 2 Rh at 2.75 Å [cuboctahedron]"}, "shortest_distances_of_other_pairs_Å": {"Rh–Rh": 3.89}, "lowest_mixture_of_other_formulas": [{"formula": "Pd", "share_of_atoms": 0.833}, {"formula": "Rh", "share_of_atoms": 0.167}], "energy_above_that_mixture_meV_per_atom": 41}, "structure": {"cell": {"a": 3.893, "b": 11.741, "c": 3.9}, "sites": [["Rh", "2a", 0, 0, 0], ["Pd", "2c", 0.5, 0, 0.5], ["Pd", "4i", 0, 0.3357, 0], ["Pd", "4j", 0, 0.1657, 0.5]], "relaxed_in": "r²SCAN", "before_relaxation": {"source": "a calculated one from the Alexandria database", "space_group": "Cmmm", "cell": {"a": 3.914, "b": 11.862, "c": 3.931}, "sites": [["Rh", "2a", 0, 0, 0], ["Pd", "2c", 0.5, 0, 0.5], ["Pd", "4i", 0, 0.335, 0], ["Pd", "4j", 0, 0.1653, 0.5]]}}, "notes_on_the_results": {"notes": ["Another structure of this formula, one from Alexandria in space group P4/mmm, lies 17 meV per atom below the crystal. That structure has a formation energy of 0.024 eV per atom and 14.8 Å³ per atom, and is listed with 6 atoms in its primitive cell. On its own mesh of k-points, that structure's gap is zero in r²SCAN."]}, "run_times": {"relaxation_and_ground_state": ["The learned potential PET-MAD, first guess at the structure, which DFT may not use (6 atoms): 9 s on 4 vCPUs (Intel Xeon).", "r²SCAN single point, 19 runs: from 11 s (6 atoms, 324 k-points, light settings) to 49 s (6 atoms, 972 k-points, spin-polarised) on 4 vCPUs (Intel Xeon), summing to 9.4 min.", "r²SCAN single point, 4 runs (12 atoms, spin-polarised): from 14 s (200 k-points, light settings) to 41 s (270 k-points, light settings) on 16 vCPUs, summing to 99 s.", "r²SCAN relaxation, 2 runs (spin-polarised, 5 steps): 15 s (6 atoms, 400 k-points) and 25 s (12 atoms, 200 k-points) on 16 vCPUs (Intel Xeon).", "r²SCAN single point with band energies (6 atoms, 972 k-points, bands at 375 k-points, spin-polarised): 12 s on 16 vCPUs (AMD EPYC).", "Together these used 78 vCPU-minutes."]}}